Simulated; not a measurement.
{"defect": "a vacancy of O", "passivant": "2 H", "place": "0.5 Å into the amorphous Al₂O₃ from interface 1, ZnO(11-20) under amorphous Al₂O₃", "stack": "amorphous Al₂O₃ on ZnO(11-20)", "series": ["the passivants of one O vacancy (at O188, a vacancy of O) in a stack of amorphous Al₂O₃ on ZnO(11-20), by the passivant"], "model": "The clean cell has 253 atoms and is 11.2 × 10.4 Å in the plane. It repeats 13 Å of ZnO and 12 Å of amorphous Al₂O₃, with no vacuum. The periodic stack has 13 Å of ZnO(11-20), at its own lattice, and 12 Å of amorphous Al₂O₃, with two abrupt interfaces and no hydrogen. The glass was melted and quenched between the crystal's faces, with springs to keep the crystal whole, on the learned potential NEP89, and then annealed on the learned potential PET-MAD, while a restraint kept the layers from polarising along the normal. This one was chosen from 8 that r²SCAN relaxed, by their energies, gaps, built-in fields and odd coordinations. r²SCAN aged it by keeping whichever of 210 local disturbances lowered it without ordering the glass further, and relaxed its atoms and its period. One that lowered it by 0.3 eV, at rough settings, wasn't kept. It is one model of many possible local structures. The disorder of so small a cell leaves a built-in field of about 0.7 V/nm in the film, in HSE06, which shifts its levels with depth.", "method": "Plane-wave PAW DFT in our DFT code, with waves that fade out about a cutoff of 510 eV and end at 561, the one k-point (¼, ¼, ¼) and 0.01 eV of Gaussian smearing. The meta-GGA r²SCAN and the screened hybrid HSE06 each relaxed all the atoms, at a fixed lattice. The learned potential PET-MAD, which knows no charge, relaxed 56 starts of the bare defect and 58 with the passivant, and proposed their forms. Rough neutral single points, and then the relaxed states' orbitals, suggested which charges could be stable with the Fermi level between about 0.0 and 4.1 eV on HSE06's scale below. No charge past ±4 was tried, nor past ±2 in a cell that differs from the clean one only by an O atom or an added H. r²SCAN relaxed the likeliest forms, and any that were built by rule, with the charge +2, +1 or 0 when bare and +4, +2, +1 or 0 with the passivant. In each charge that the bare defect or the passivated one held, it also relaxed any new form among the lowest two that another learned potential found from those forms and 32 or more distortions. For the bare and the passivated defect that search had two rounds, whose starts and forms are counted together, repeats included. The second had more and other distortions, and handed up to twice as many forms to r²SCAN. HSE06 relaxed the lowest of them, and further starts. Each charge's lowest state was then solved again with a free spin and a search for lower electronic states. A charge counts only if it stays at the defect, and its periodic images are removed by this study's own solution of Komsa and Pasquarello's model for layered dielectrics. The single points are only of the charges that HSE06 holds. So small a cell can't show a shallow level. A layer's band edges are calculated apart, in the same functional on a k-mesh, and lined up by the potential at its inner atoms. They are the bulk material's, and lack a thin layer's confinement, though a monolayer's are those of the lone sheet. A crystal's have r²SCAN's shift from spin–orbit coupling, which nothing else has, and a glass's lie in the tails of its bands. No energy has vibrations or temperature.", "known_errors": "Against 10 measured activation energies of H₂'s reaction with dangling bonds and of the H's loss, with zero-point terms, HSE06 was 0.35 eV off on average (16% of their size). That missed our marks, but beat predicting no change between like cases. The others' mean misses were: HISS 0.36 eV (17%), r²SCAN 0.39 eV (18%). At the Si and Ge of a channel, its barriers counted from H₂ in the gas were on average 0.33 eV too low (21%), and its energies to free an H atom 0.48 eV too high (18%). Some of the measured barriers count from H₂ dissolved in the oxide, which could move that first error by 0.1 eV (6%) either way. Those are all in Si, SiGe, SiC or SiO₂, and no other material's, passivant's or step's energy was checked. r²SCAN's anharmonic X–H stretches were on average 2.6% from 12 measured ones, some of them on free surfaces. That failed our check, as it did no better between like cases than predicting no change. Against 10 measured levels of dangling bonds at Si and SiC under SiO₂, HSE06 was 0.58 eV off on average (28% of the gap). That failed our check, as it did no better between like cases than predicting no change. On Si its +1/0 levels were on average 0.31 eV too low (28%), and its 0/−1 levels 0.13 eV too high (12%). On SiC those of a C adatom over a second-layer C, which may not be the measured centre, were 2.01 eV too high (62%). Against 46 measured levels of main-group defects in bulk crystals, placed in the middle of such stacks' channels, HSE06 gave a value for 43, and was 0.13 eV off on average (7% of the gap). That missed our marks, but beat predicting no change between like cases. Against 24 measured levels of transition metals placed likewise, HSE06 was 0.18 eV off on average (13% of the gap). That passed our check. Against 9 measured levels in insulators, which are less surely assigned, HSE06 gave a value for 7, and was 0.54 eV off on average (8% of the insulator's calculated gap), mostly too low. That missed our marks, but beat predicting no change between like cases. Against 36 measured valence offsets at insulators, HSE06 was 0.73 eV off on average (36% of their size), mostly too low. That missed our marks, but beat predicting no change between like cases. HSE06's isotropic hyperfine couplings were a median of 22% from 9 measured ones. That missed our marks, but beat predicting no change between like cases. This stack's HSE06 barrier for holes from ZnO into amorphous Al₂O₃, as a mean over its interfaces, is 0.93 eV (85%) under the median of 2 laboratories' measurements. A 4×4 k-mesh moved r²SCAN's formation energies of seven defects by up to 0.03 eV (about 1%) in a stack on Si that is 12 Å wide, and a Si vacancy's by 0.18 eV (about 5%) in one of 11 Å. The search for forms had one round unless the method says two, and it can miss a lower one, above all in a glass. After one round, a harder search put some charge over 0.1 eV lower in r²SCAN in 18 of 70 random defects, by 0.55 eV on average (19% of those formation energies) and up to 1.3. After two, a third round did so in 8 of 50 others, by 0.47 eV on average (23% of those formation energies) and up to 1.0. A state with fewer than two unpaired electrons had our DFT code's light search for lower electronic states, and its standard one lowered none of 180 such states. In 139 defects, VASP's r²SCAN levels on the same structures differed by 0.02 eV on average (0.8% of the first layer's HSE06 gap). In 73 cases drawn at random, a wider search from another seed found a passivated form over 0.1 eV lower in r²SCAN for 21, by up to 3.44 eV (74% of its binding energy). In 69 cases, VASP's r²SCAN binding energy on the same structures differed by 0.03 eV on average (0.5%).", "notes": ["In HSE06's charge +4 the passivant has left the vacancy's neighbours, and bonds only to O114 and O229. That charge's energies and levels are those of the open vacancy with the passivant beside it.", "The lone interstitial: In HSE06's charge +1 it brings the new bonds Al132–O230, Al133–O222, Al136–O188, Al143–O246, Al144–O186, Al148–O221, Al150–O224, Al151–O194, Al154–O180, Al155–O206, Al178–O215 and O186–H254. ", "In HSE06 the valence band of amorphous Al₂O₃ reaches into the gap of ZnO, to 0.24 eV, so a level or a Fermi level under that lies in that band.", "At a level outside the gap of ZnO, one of the two charges would in time give its carrier to those bands. It stays at the defect here, since this thin cell's gap is wider or its own atoms hold it.", "Bare: No vacancy was annealed. An ionic glass can close up around an ionised one, so charge +2 may reach lower forms, which would raise its levels. In two bulk cells of amorphous IGZO, anneals gained 0.5 to 0.9 eV, though much of that may have been the glass's own ageing.", "Bare: The defect may have further levels in its own layer's wider gap, since a charge whose orbital lies in the bands of ZnO can't be kept on it here.", "With the passivant: The defect may have further levels in its own layer's wider gap, since a charge whose orbital lies in the bands of ZnO can't be kept on it here.", "With the passivant: A level within about 1 eV of an edge of amorphous Al₂O₃ may be that of a carrier which the glass traps by itself, beside the defect."], "conventions": "Edges, levels and orbitals count from each functional's own valence edge of ZnO, where that layer comes nearest to the bare defect, though a lone interstitial inside that layer counts from the edge at its own place. A built-in field makes that edge vary with depth, which moves any energy that changes the charge. A binding energy is what it takes to remove the passivant, and a reaction energy is negative where passivation gives energy off. An energy at an edge or at mid-gap has the Fermi level there in ZnO, and each defect in its lowest held charge. Atoms keep their numbers in the clean stack, added ones follow those, and z runs across the layers. Each near atom is at its periodic image nearest the defect, so a bond may cross the cell's edge. An IAO charge is an atom's charge in our DFT code's intrinsic atomic orbitals.", "band_edges_eV": {"HSE06": {"ZnO": {"valence": 0.0, "conduction": 2.52}, "amorphous Al₂O₃": {"valence": 0.24, "conduction": 5.68}}, "HISS": {"ZnO": {"valence": 0.0, "conduction": 3.44}, "amorphous Al₂O₃": {"valence": 0.16, "conduction": 6.67}}, "TASK": {"ZnO": {"valence": 0.0, "conduction": 2.21}, "amorphous Al₂O₃": {"valence": 0.04, "conduction": 6.15}}, "r²SCAN": {"ZnO": {"valence": 0.0, "conduction": 1.24}, "amorphous Al₂O₃": {"valence": 0.13, "conduction": 4.5}}, "G₀W₀ from HSE06, in the bulk crystal, on HSE06's scale, with no like correction to the defect's levels": {"known_error": "G₀W₀'s edges aren't shown to be better than the hybrids'. It has no vertex terms or vibrations, its gap of Si is 1.41 eV, or 26% over the 1.12 measured at room temperature, and a start from r²SCAN made seven crystals' gaps 6 to 15% narrower.", "ZnO": {"valence": -1.18, "conduction": 2.63}}}, "binding_energy_eV": {"against 2 free H atoms": {"with both in charge +2": {"HSE06": 5.21, "HISS": 5.2, "r²SCAN": 5.38}, "with both in charge 0": {"HSE06": 5.38, "HISS": 5.72, "r²SCAN": 5.65}, "at the valence edge": {"HSE06": 7.4, "HISS": 8.44, "r²SCAN": 5.6}, "at mid-gap": {"HSE06": 5.21, "HISS": 5.2, "r²SCAN": 5.38}, "at the conduction edge": {"HSE06": 5.21, "HISS": 5.2, "r²SCAN": 5.38}}}, "reaction_energy_at_mid-gap_eV": {"exchanging atoms with H₂ molecules": {"HSE06": -0.68, "HISS": -0.67, "r²SCAN": -0.71}}, "effect on the gap of ZnO": {"bare, it has the charge +2 across the gap, as a fixed charge or an ionised donor; with the passivant, it has a deep level in the gap, but in charge +4 the passivant has left the vacancy": ["HSE06", "HISS", "TASK", "r²SCAN"]}, "lowest_held_charges_as_the_Fermi_level_rises_through_that_gap": {"bare": {"HSE06": ["+2"], "HISS": ["+2"], "TASK": ["+2"], "r²SCAN": ["+2"]}, "passivated": {"HSE06": ["+4", "+2"], "HISS": ["+4", "+2"], "TASK": ["+4", "+2"], "r²SCAN": ["+4", "+2"]}}, "charge_transition_levels_eV": {"bare": {"+2/0": {"HSE06": 3.46, "HISS": 4.14, "TASK": 2.78, "r²SCAN": 2.49}}, "passivated": {"+4/+2": {"HSE06": 1.1, "HISS": 1.62, "TASK": 0.03, "r²SCAN": 0.11}, "+2/+1, which are never the lowest together in HSE06": {"HSE06": 5.67, "HISS": 6.25, "TASK": 5.03}, "+2/0": {"HSE06": 3.38, "HISS": 3.87, "TASK": 2.52, "r²SCAN": 2.36}, "+1/0, which are never the lowest together in HSE06": {"HSE06": 1.09, "HISS": 1.49, "TASK": 0.02}}}, "agreement_of_the_functionals": {"spread_of_the_binding_energy_at_mid-gap": "0.18 eV, or 3% of HSE06's binding energy", "all_give_the_reaction_with_the_elements_one_sign": true}, "bare_at_mid-gap_in_HSE06": [{"charge": "+2", "net_spin_moment_mu_B": 0, "atoms": [{"atom": "Al133", "bonds_angstrom": {"O194": 1.763, "O214": 1.769, "O203": 1.8, "O222": 1.828}, "bond_angles_degrees": [93.2, 97.0, 100.1, 118.3, 122.0, 125.5], "iao_charge": 1.28, "iao_charge_in_the_clean_stack": 1.25}, {"atom": "Al135", "bonds_angstrom": {"O195": 1.776, "O227": 1.815, "O184": 1.823, "O114": 1.836}, "bond_angles_degrees": [87.6, 92.9, 93.5, 102.6, 148.2, 148.4], "iao_charge": 1.27, "iao_charge_in_the_clean_stack": 1.22}, {"atom": "Zn58", "bonds_angstrom": {"O105": 1.921, "O196": 1.977, "O229": 1.986, "O222": 2.047}, "bond_angles_degrees": [91.4, 108.2, 112.1, 112.2, 115.2, 115.4], "iao_charge": 1.49, "iao_charge_in_the_clean_stack": 1.49}, {"atom": "Al140", "bonds_angstrom": {"O243": 1.747, "O234": 1.754, "O220": 1.765, "O123": 1.765}, "bond_angles_degrees": [88.2, 97.0, 106.2, 114.5, 115.7, 124.7], "iao_charge": 1.35, "iao_charge_in_the_clean_stack": 1.33}, {"atom": "O215", "bonds_angstrom": {"Al167": 1.82, "Al178": 1.827, "Al148": 1.842}, "bond_angles_degrees": [90.1, 92.6, 136.0], "iao_charge": -0.9, "iao_charge_in_the_clean_stack": -0.91}, {"atom": "Al152", "bonds_angstrom": {"O194": 1.784, "O113": 1.804, "O196": 1.889, "O120": 1.901, "O246": 2.005}, "iao_charge": 1.21, "iao_charge_in_the_clean_stack": 1.2}, {"atom": "O222", "bonds_angstrom": {"Al136": 1.785, "Al133": 1.828, "Zn58": 2.047}, "bond_angles_degrees": [106.6, 112.8, 138.7], "iao_charge": -0.99, "iao_charge_in_the_clean_stack": -0.9}, {"atom": "Al178", "bonds_angstrom": {"O198": 1.74, "O209": 1.749, "O214": 1.793, "O215": 1.827}, "bond_angles_degrees": [88.2, 90.2, 108.0, 117.1, 121.8, 129.4], "iao_charge": 1.37, "iao_charge_in_the_clean_stack": 1.35}], "distances_across_the_defect_angstrom": {"Al133–Zn58": 3.23, "Al135–Zn58": 3.91, "Al133–Al135": 4.01}, "new_bonds_angstrom": {"Zn58–O222": 2.05, "Al133–O222": 1.83, "Al178–O215": 1.83}, "broken_bonds_angstrom": {"Al140–O215": 2.64, "Al152–O222": 2.5, "Al178–O222": 3.12}, "largest_move_of_a_host_atom_angstrom": {"within 5 Å": 1.22, "beyond": 0.41}, "included_correction_for_periodic_images_eV": 0.35}], "passivated_in_HSE06": [{"charge": "+4", "net_spin_moment_mu_B": 0, "atoms": [{"atom": "H254", "bonds_angstrom": {"O114": 0.972}, "iao_charge": 0.41}, {"atom": "H255", "bonds_angstrom": {"O229": 0.962}, "iao_charge": 0.37}, {"atom": "Al133", "bonds_angstrom": {"O194": 1.759, "O214": 1.781, "O203": 1.802, "O206": 1.915}, "bond_angles_degrees": [88.6, 100.7, 107.5, 114.2, 120.6, 123.7], "iao_charge": 1.27, "iao_charge_in_the_clean_stack": 1.25}, {"atom": "Al135", "bonds_angstrom": {"O195": 1.738, "O227": 1.747, "O184": 1.768, "O218": 1.902}, "bond_angles_degrees": [85.0, 95.2, 102.7, 105.2, 115.0, 138.3], "iao_charge": 1.25, "iao_charge_in_the_clean_stack": 1.22}, {"atom": "Zn58", "bonds_angstrom": {"O105": 1.891, "O222": 1.972, "O196": 1.987, "O229": 2.117}, "bond_angles_degrees": [87.1, 98.1, 101.4, 112.8, 116.3, 134.8], "iao_charge": 1.5, "iao_charge_in_the_clean_stack": 1.49}, {"atom": "Zn64", "bonds_angstrom": {"O102": 1.892, "O240": 1.93, "O227": 2.028, "O238": 2.08}, "bond_angles_degrees": [94.5, 96.4, 101.9, 113.0, 118.4, 123.5], "iao_charge": 1.49, "iao_charge_in_the_clean_stack": 1.51}, {"atom": "O229", "bonds_angstrom": {"H255": 0.962, "Al157": 1.863, "Zn58": 2.117, "Zn50": 2.237}, "bond_angles_degrees": [101.4, 102.0, 105.4, 108.6, 112.7, 124.2], "iao_charge": -0.93, "iao_charge_in_the_clean_stack": -1.21}, {"atom": "O114", "bonds_angstrom": {"H254": 0.972, "Al134": 1.789, "Zn62": 1.979}, "bond_angles_degrees": [111.9, 117.1, 119.3], "iao_charge": -0.91, "iao_charge_in_the_clean_stack": -1.05}], "distances_across_the_defect_angstrom": {"Al133–Zn58": 3.89, "Al135–Zn58": 4.06, "Al133–Al135": 5.32}, "new_bonds_angstrom": {"Zn58–O222": 1.97, "Zn64–O238": 2.08, "O114–H254": 0.97, "Al133–O206": 1.92, "Al135–O218": 1.9, "Al148–O221": 1.94, "Al170–O185": 1.98, "Al176–O224": 1.96, "Al178–O215": 1.84, "O229–H255": 0.96}, "broken_bonds_angstrom": {"Zn64–O229": 3.39, "O114–Al135": 2.81, "Al140–O215": 2.64, "Al159–O185": 2.64, "Al176–O238": 2.58, "Al178–O222": 3.04}, "largest_move_of_a_host_atom_angstrom": {"within 5 Å": 1.18, "beyond": 0.51}, "included_correction_for_periodic_images_eV": 1.36}, {"charge": "+2", "net_spin_moment_mu_B": 0, "atoms": [{"atom": "H254", "bonds_angstrom": {"Al135": 1.675, "Al133": 1.794}, "bond_angles_degrees": [163.5], "iao_charge": -0.3}, {"atom": "H255", "bonds_angstrom": {"O206": 0.996}, "iao_charge": 0.38}, {"atom": "Al133", "bonds_angstrom": {"O214": 1.775, "H254": 1.794, "O203": 1.836, "O194": 1.88, "O222": 1.897}, "iao_charge": 1.19, "iao_charge_in_the_clean_stack": 1.25}, {"atom": "Al135", "bonds_angstrom": {"H254": 1.675, "O195": 1.79, "O227": 1.841, "O114": 1.849, "O184": 1.974}, "iao_charge": 1.15, "iao_charge_in_the_clean_stack": 1.22}, {"atom": "Zn58", "bonds_angstrom": {"O105": 1.916, "O196": 1.96, "O229": 1.968, "O222": 2.162}, "bond_angles_degrees": [79.0, 107.5, 111.9, 114.6, 115.2, 124.0], "iao_charge": 1.49, "iao_charge_in_the_clean_stack": 1.49}, {"atom": "Al140", "bonds_angstrom": {"O243": 1.744, "O234": 1.75, "O220": 1.755, "O123": 1.76}, "bond_angles_degrees": [89.8, 99.9, 109.8, 113.6, 114.0, 123.0], "iao_charge": 1.36, "iao_charge_in_the_clean_stack": 1.33}, {"atom": "O215", "bonds_angstrom": {"Al167": 1.811, "Al148": 1.825, "Al178": 1.833}, "bond_angles_degrees": [89.4, 94.0, 142.2], "iao_charge": -0.91, "iao_charge_in_the_clean_stack": -0.91}, {"atom": "Al178", "bonds_angstrom": {"O198": 1.74, "O209": 1.751, "O214": 1.794, "O215": 1.833}, "bond_angles_degrees": [87.9, 88.8, 106.0, 116.3, 126.8, 129.9], "iao_charge": 1.37, "iao_charge_in_the_clean_stack": 1.35}], "distances_across_the_defect_angstrom": {"Al133–Zn58": 3.14, "Al133–Al135": 3.43, "Al135–Zn58": 3.75}, "new_bonds_angstrom": {"Zn58–O222": 2.16, "Al133–O222": 1.9, "Al133–H254": 1.79, "Al135–H254": 1.68, "Al148–O221": 2.03, "Al151–O194": 2.06, "Al178–O215": 1.83, "O206–H255": 1.0}, "broken_bonds_angstrom": {"Al140–O215": 2.85, "Al178–O222": 3.08}, "largest_move_of_a_host_atom_angstrom": {"within 5 Å": 0.86, "beyond": 0.53}, "included_correction_for_periodic_images_eV": 0.4, "near_atoms_angstrom": {"H254": [0.91, -0.11, -0.08], "Al133": [0.0, 1.42, 0.16], "O203": [-1.08, 0.9, -1.23], "O214": [-0.46, 1.02, 1.83], "Zn62": [-1.14, -1.13, -1.48], "O114": [0.0, -2.23, -0.39], "Al135": [1.65, -1.59, 0.15], "O222": [1.82, 1.86, 0.43], "O194": [-0.25, 3.27, -0.05], "O243": [-1.07, -1.54, 2.77], "Al136": [2.97, 0.85, 1.42], "Al148": [-1.76, 0.11, 2.94], "Zn58": [2.62, 1.6, -1.56], "O227": [2.48, -1.89, -1.47], "O195": [1.53, -2.67, 1.57], "O184": [3.32, -0.71, 0.72], "Al178": [0.68, 1.17, 3.21], "O105": [1.63, 0.85, -3.02], "Zn60": [-3.02, 1.5, -1.46], "O198": [2.27, 0.49, 2.97], "O122": [-3.08, -1.67, -1.44], "O212": [-3.02, -2.04, 1.28], "Al154": [-3.99, -1.18, 0.06], "H255": [-2.88, 2.65, 1.56], "O187": [-4.23, 0.59, -0.13], "O127": [-3.02, 1.44, 2.66], "O215": [-0.68, 0.63, 4.31], "O196": [2.44, 3.55, -1.48], "O206": [-2.7, 3.51, 1.1], "O229": [4.45, 0.91, -1.38], "Al140": [-0.46, -2.21, 4.26], "O209": [0.91, 2.57, 4.23], "O234": [1.25, -1.96, 4.51], "O220": [-0.74, -3.83, 3.65], "Al167": [-0.32, 2.03, 5.4], "O123": [-1.63, -2.18, 5.58]}}, {"charge": "+1", "net_spin_moment_mu_B": 1, "atoms": [{"atom": "H254", "bonds_angstrom": {"Al135": 1.678, "Al133": 1.78}, "bond_angles_degrees": [158.9], "iao_charge": -0.3}, {"atom": "H255", "bonds_angstrom": {}, "iao_charge": 0.01}, {"atom": "Al133", "bonds_angstrom": {"H254": 1.78, "O214": 1.783, "O194": 1.799, "O203": 1.857, "O222": 1.937}, "iao_charge": 1.19, "iao_charge_in_the_clean_stack": 1.25}, {"atom": "Al135", "bonds_angstrom": {"H254": 1.678, "O195": 1.788, "O227": 1.837, "O114": 1.842, "O184": 1.976}, "iao_charge": 1.15, "iao_charge_in_the_clean_stack": 1.22}, {"atom": "Zn58", "bonds_angstrom": {"O105": 1.927, "O196": 1.962, "O229": 1.968, "O222": 2.121}, "bond_angles_degrees": [81.9, 105.6, 112.0, 112.5, 115.0, 125.4], "iao_charge": 1.49, "iao_charge_in_the_clean_stack": 1.49}, {"atom": "O212", "bonds_angstrom": {"Al154": 1.814, "Al170": 1.854, "Al145": 1.943}, "bond_angles_degrees": [87.1, 99.9, 172.9], "iao_charge": -0.81, "iao_charge_in_the_clean_stack": -0.92}, {"atom": "Al140", "bonds_angstrom": {"O243": 1.742, "O234": 1.755, "O123": 1.765, "O220": 1.767}, "bond_angles_degrees": [88.2, 96.9, 105.0, 114.5, 116.3, 124.8], "iao_charge": 1.35, "iao_charge_in_the_clean_stack": 1.33}, {"atom": "O215", "bonds_angstrom": {"Al167": 1.815, "Al178": 1.835, "Al148": 1.868}, "bond_angles_degrees": [89.8, 91.6, 136.8], "iao_charge": -0.9, "iao_charge_in_the_clean_stack": -0.91}], "distances_across_the_defect_angstrom": {"Al133–Zn58": 3.06, "Al133–Al135": 3.4, "Al135–Zn58": 3.72}, "new_bonds_angstrom": {"Zn58–O222": 2.12, "Al133–O222": 1.94, "Al133–H254": 1.78, "Al135–H254": 1.68, "Al178–O215": 1.83}, "broken_bonds_angstrom": {"Al140–O215": 2.65, "Al178–O222": 3.07}, "largest_move_of_a_host_atom_angstrom": {"within 5 Å": 0.86, "beyond": 0.2}, "hirshfeld_spins": {"H255": 0.36, "O212": 0.28, "Al148": 0.11}, "hyperfine_couplings_MHz": [{"atom": "H255", "isotope": "H-1", "isotropic": 920.8, "principal_values": [913.1, 915.4, 933.8]}, {"atom": "O212", "isotope": "O-17", "isotropic": -117.1, "principal_values": [-217.6, -67.0, -66.7]}, {"atom": "Al148", "isotope": "Al-27", "isotropic": 27.4, "principal_values": [19.2, 19.5, 43.6]}, {"atom": "O127", "isotope": "O-17", "isotropic": -17.8, "principal_values": [-27.0, -13.3, -13.1]}], "localised_orbitals": [{"eV": 0.06, "spin": "up", "filling": 1.0, "share_on_the_near_atoms": 0.88, "largest_shares": {"H255": 0.4, "O212": 0.28}}, {"eV": 3.22, "spin": "down", "filling": 0.0, "share_on_the_near_atoms": 0.56, "largest_shares": {"H255": 0.26, "O212": 0.14}}], "included_correction_for_periodic_images_eV": 0.06}, {"charge": "0", "net_spin_moment_mu_B": 0, "atoms": [{"atom": "H254", "bonds_angstrom": {"Al135": 1.682, "Al133": 1.773}, "bond_angles_degrees": [161.7], "iao_charge": -0.3}, {"atom": "H255", "bonds_angstrom": {"Al148": 1.612}, "iao_charge": -0.28}, {"atom": "Al133", "bonds_angstrom": {"H254": 1.773, "O194": 1.78, "O214": 1.793, "O203": 1.865, "O222": 1.91}, "iao_charge": 1.18, "iao_charge_in_the_clean_stack": 1.25}, {"atom": "Al135", "bonds_angstrom": {"H254": 1.682, "O195": 1.784, "O227": 1.836, "O114": 1.841, "O184": 1.964}, "iao_charge": 1.14, "iao_charge_in_the_clean_stack": 1.22}, {"atom": "Zn58", "bonds_angstrom": {"O105": 1.927, "O229": 1.952, "O196": 1.965, "O222": 2.088}, "bond_angles_degrees": [82.8, 104.5, 112.1, 112.7, 114.8, 125.8], "iao_charge": 1.49, "iao_charge_in_the_clean_stack": 1.49}, {"atom": "Al148", "bonds_angstrom": {"H255": 1.612, "O127": 1.777, "O243": 1.777, "O214": 1.794}, "bond_angles_degrees": [99.7, 102.4, 102.4, 105.2, 105.3, 136.4], "iao_charge": 1.21, "iao_charge_in_the_clean_stack": 1.34}, {"atom": "O215", "bonds_angstrom": {"Al178": 1.805, "Al167": 1.821, "Al140": 1.969}, "bond_angles_degrees": [89.1, 115.1, 151.5], "iao_charge": -0.89, "iao_charge_in_the_clean_stack": -0.91}, {"atom": "Al176", "bonds_angstrom": {"O241": 1.757, "O218": 1.766, "O240": 1.8, "O238": 1.83}, "bond_angles_degrees": [88.3, 92.7, 100.4, 107.8, 110.6, 153.8], "iao_charge": 1.25, "iao_charge_in_the_clean_stack": 1.25}], "distances_across_the_defect_angstrom": {"Al133–Zn58": 2.99, "Al133–Al135": 3.41, "Al135–Zn58": 3.75}, "new_bonds_angstrom": {"Zn58–O222": 2.09, "Al133–O222": 1.91, "Al133–H254": 1.77, "Al135–H254": 1.68, "Al148–H255": 1.61, "Al154–O180": 2.14, "Al178–O215": 1.81}, "broken_bonds_angstrom": {"Al148–O215": 2.7, "Al176–O207": 2.6, "Al178–O222": 3.18}, "largest_move_of_a_host_atom_angstrom": {"within 5 Å": 0.91, "beyond": 0.25}, "included_correction_for_periodic_images_eV": 0.0}], "hydrogen's_vibrations_in_r²SCAN": {"charge": "+2", "stretches_with_only_that_bond's_atoms_moving_per_cm": [{"bond": "O206–H255", "length_angstrom": 1.002, "with_H": {"harmonic": 2972, "anharmonic_fundamental": 2530}, "with_D": {"harmonic": 2164, "anharmonic_fundamental": 1938}}], "harmonic_modes_of_its_H_with_all_other_atoms_held_per_cm": [630, 892, 1008, 1240, 1884, 2876], "their_zero_point_energy_eV": {"H": 0.529, "D": 0.374}}, "higher_forms_with_the_passivant": {"charge +4": {"HSE06": [{"eV_higher": 0.11, "net_spin_moment_mu_B": 0, "new_bonds_angstrom": {"Zn58–O222": 2.03, "Zn64–O238": 2.05, "O114–H254": 0.97, "Al133–O222": 1.86, "Al135–O218": 1.9, "Al148–O221": 1.96, "Al170–O185": 1.98, "Al176–O224": 1.96, "Al178–O215": 1.81, "O229–H255": 0.96}, "broken_bonds_angstrom": {"Zn64–O229": 3.4, "O114–Al135": 2.75, "Al140–O215": 2.61, "Al152–O222": 2.4, "Al159–O185": 2.63, "Al176–O238": 2.76, "Al178–O222": 3.12}}], "r²SCAN": [{"eV_higher": 0.12, "net_spin_moment_mu_B": 0, "new_bonds_angstrom": {"Zn58–O222": 2.04, "Zn64–O238": 2.06, "O114–H254": 0.98, "Al135–O218": 1.9, "Al148–O221": 1.96, "Al170–O185": 1.98, "Al176–O224": 1.97, "Al178–O215": 1.82, "O229–H255": 0.97}, "broken_bonds_angstrom": {"Zn64–O229": 3.38, "O114–Al135": 2.74, "Al140–O215": 2.59, "Al152–O222": 2.36, "Al159–O185": 2.64, "Al176–O238": 2.74, "Al178–O222": 3.13}}, {"eV_higher": 0.33, "net_spin_moment_mu_B": 0, "new_bonds_angstrom": {"Zn58–O222": 2.08, "Al133–O222": 1.77, "Al148–O221": 1.77, "Al170–O185": 2.02, "Al178–O215": 1.8, "O194–H255": 1.01, "O214–H254": 1.02}, "broken_bonds_angstrom": {"Zn61–O194": 2.32, "Al140–O215": 2.87, "Al148–O214": 2.57, "Al152–O222": 2.72, "Al159–O185": 2.68, "Al178–O222": 3.2}}]}, "charge +2": {"r²SCAN": [{"eV_higher": 1.42, "net_spin_moment_mu_B": 0, "new_bonds_angstrom": {"Zn58–O222": 2.02, "Al133–O206": 1.9, "Al135–H255": 1.9, "Al148–O221": 2.02, "Al178–O215": 1.86, "H254–H255": 0.76}, "broken_bonds_angstrom": {"Al140–O215": 2.66, "Al178–O222": 3.08}}, {"eV_higher": 1.45, "net_spin_moment_mu_B": 0, "new_bonds_angstrom": {"Zn58–O222": 2.24, "Al133–O206": 1.89, "Al135–H255": 1.65, "Al148–O221": 2.02, "Al178–O215": 1.85, "O222–H254": 1.02}, "broken_bonds_angstrom": {"Al140–O215": 2.68, "Al178–O222": 3.03}}, {"eV_higher": 1.65, "net_spin_moment_mu_B": 0, "new_bonds_angstrom": {"Zn58–O222": 2.1, "Zn64–O238": 2.07, "Al133–O222": 1.98, "Al133–H255": 1.78, "Al135–H255": 1.68, "Al175–O240": 1.95, "Al176–O224": 1.92, "Al178–O215": 1.84, "O229–H254": 0.97}, "broken_bonds_angstrom": {"Zn64–O229": 3.39, "Al140–O215": 2.72, "Al176–O238": 2.94, "Al178–O222": 3.05}}, {"eV_higher": 1.71, "net_spin_moment_mu_B": 0, "new_bonds_angstrom": {"Zn58–O222": 2.24, "Al133–O222": 1.92, "Al178–O215": 1.83, "H254–H255": 0.75}, "broken_bonds_angstrom": {"Al140–O215": 2.68, "Al178–O222": 3.08}}, {"eV_higher": 1.88, "net_spin_moment_mu_B": 0, "new_bonds_angstrom": {"Zn58–O222": 2.19, "Al133–O222": 1.97, "Al133–H255": 1.8, "Al135–H255": 1.63, "Al178–O215": 1.83, "O184–H254": 0.99}, "broken_bonds_angstrom": {"Al140–O215": 2.69, "Al178–O222": 3.06}}, {"eV_higher": 1.95, "net_spin_moment_mu_B": 0, "new_bonds_angstrom": {"Zn58–O222": 2.16, "Al133–O222": 1.99, "Al133–H255": 1.78, "Al135–H255": 1.61, "Al178–O215": 1.83, "O184–H254": 1.05}, "broken_bonds_angstrom": {"Al135–O184": 2.65, "Al140–O215": 2.68, "Al143–O195": 2.51, "Al178–O222": 3.04}}, {"eV_higher": 2.07, "net_spin_moment_mu_B": 0, "new_bonds_angstrom": {"Zn58–O222": 2.14, "Al133–O222": 1.95, "Al133–H255": 1.83, "Al135–H255": 1.59, "Al178–O215": 1.83, "O184–H254": 0.98}, "broken_bonds_angstrom": {"Al135–O184": 2.64, "Al140–O215": 2.66, "Al178–O222": 3.11}}, {"eV_higher": 2.3, "net_spin_moment_mu_B": 0, "new_bonds_angstrom": {"Zn58–O222": 2.0, "Al133–O206": 1.93, "Al135–H255": 1.56, "Al148–O221": 2.02, "Al178–O215": 1.86, "O184–H254": 0.98}, "broken_bonds_angstrom": {"Al135–O184": 2.78, "Al140–O215": 2.67, "Al178–O222": 3.04}}, {"eV_higher": 3.2, "net_spin_moment_mu_B": 0, "new_bonds_angstrom": {"Zn58–Al133": 2.64, "Al133–O222": 1.99, "Al146–O209": 2.22, "Al148–O221": 1.94, "Al170–O185": 2.02, "Al178–O215": 1.81, "O194–H255": 1.06, "O214–H254": 0.98}, "broken_bonds_angstrom": {"Al140–O215": 3.07, "Al159–O185": 2.62, "Al178–O214": 2.92}}, {"eV_higher": 3.96, "net_spin_moment_mu_B": 0, "new_bonds_angstrom": {"O114–H255": 0.98, "Al178–O215": 1.88, "O222–H254": 0.99}, "broken_bonds_angstrom": {"Al140–O215": 2.71}}, {"eV_higher": 4.03, "net_spin_moment_mu_B": 0, "new_bonds_angstrom": {"Zn58–Al133": 2.69, "Al146–O209": 2.28, "Al148–O221": 1.96, "Al176–O224": 2.13, "O184–H254": 1.0, "O214–H255": 1.0}, "broken_bonds_angstrom": {"Al140–O215": 2.99}}, {"eV_higher": 4.09, "net_spin_moment_mu_B": 0, "new_bonds_angstrom": {"Zn58–Al133": 2.7, "O114–H254": 0.98, "Al176–O224": 2.16, "Al178–O215": 1.95, "O184–H255": 1.02}, "broken_bonds_angstrom": {"Al140–O215": 2.75}}]}, "charge 0": {"r²SCAN": [{"eV_higher": 0.41, "net_spin_moment_mu_B": 0, "new_bonds_angstrom": {"Zn58–H255": 1.6, "Al133–O222": 2.09, "Al133–H254": 1.81, "Al133–H255": 1.75, "Al135–H254": 1.62}}, {"eV_higher": 0.59, "net_spin_moment_mu_B": 0, "new_bonds_angstrom": {"Zn58–H254": 1.73, "Zn60–H255": 1.76, "Al133–H255": 1.61, "Al135–H254": 1.79}}]}}, "charges_tried_and_not_held_with_the_passivant": {"r²SCAN": {"+1": "an electron lay in the stack's own empty states, wholly or in part"}}, "run_times": ["r²SCAN relaxation in our DFT code, 70 runs (252 to 254 atoms): 73 to 1,545 s each on 16 vCPUs (AMD EPYC, AMD EPYC 9755, Intel Xeon, Intel Xeon 6975P-C, Intel Xeon Platinum 8488C).", "search of the defect's forms with the learned potential PET-MAD, 6 runs (252 to 254 atoms): 338 to 1,174 s each on 16 vCPUs (AMD EPYC).", "r²SCAN single point with a search for lower states in our DFT code, 9 runs (252 to 254 atoms): 106 to 296 s each on 16 vCPUs (AMD EPYC, AMD EPYC 9755, Intel Xeon, Intel Xeon 6975P-C, Intel Xeon Platinum 8488C).", "r²SCAN rough single points on the proposed forms in our DFT code, 22 runs (252 to 254 atoms): 56 to 278 s each on 16 vCPUs (AMD EPYC, AMD EPYC 9R45, Intel Xeon, Intel Xeon 6975P-C).", "relaxations with a learned potential, and not DFT, 13 runs (252 to 254 atoms): 8 to 23 s each on one shared H100.", "HSE06 relaxation in our DFT code, 14 runs (252 to 254 atoms): 286 to 4,845 s each on 16 vCPUs (AMD EPYC, AMD EPYC 9755, Intel Xeon, Intel Xeon 6975P-C).", "HSE06 single point with a search for lower states in our DFT code (253 atoms): 45 s on one H200.", "HSE06 single point with a search for lower states in our DFT code, 2 runs (252 atoms): 34 s each on one H100.", "HISS single point with a search for lower states in our DFT code, 6 runs (252 to 254 atoms): 536 to 1,839 s each on 32 vCPUs (AMD EPYC, Intel Xeon).", "HISS single point with a search for lower states in our DFT code (253 atoms): 56 s on one H200.", "TASK single point with a search for lower states in our DFT code, 7 runs (252 to 254 atoms): 144 to 531 s each on 16 vCPUs (AMD EPYC, Intel Xeon, Intel Xeon Platinum 8259CL).", "HSE06 single point with a search for lower states in our DFT code, 6 runs (254 atoms): 560 to 1,370 s each on 32 vCPUs (AMD EPYC, Intel Xeon).", "r²SCAN displacements of hydrogen in our DFT code (254 atoms): 495 s on 16 vCPUs (AMD EPYC)."]}